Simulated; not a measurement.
{"formula": "CsCa(NO2)3", "space_group": "R3", "property": "refractive index and optical absorption", "method": {"name": "r²SCAN by independent particles, moved to HSE06's gap, without excitons, local fields, phonons or spin–orbit coupling", "program": "dft", "known_error": "In our tests on 54 crystals with direct gaps over 1.2 eV, it missed the refractive index measured below the gap by 3% on average, while Abbe numbers were about a quarter too high, and absorption near the edge was often only half the measured."}, "notes": ["The nitrite ion also absorbs light near 3.5 eV, by an excitation within the ion, which a band gap leaves out (in water at 354 nm: Holliman et al., 2017, Sci. Rep. 7, 11105).", "Coordinates of k are in the reciprocal axes of the conventional cell.", "The remaining notes are on the crystal's structure and ground state.", "The gap in r²SCAN is typically 20 to 30% too narrow, by our tests."], "structure": {"cell": {"a": 7.803, "c": 9.616}, "sites": [["Cs", "3a", 0, 0, 0], ["Ca", "3a", 0, 0, 0.4661], ["N", "9b", 0.1744, 0.7939, 0.3122], ["O", "9b", 0.0088, 0.7756, 0.2835], ["O", "9b", 0.104, 0.3608, 0.4178]], "relaxed_in": "r²SCAN", "starting_structure": "a calculated one from the Materials Project"}, "values": {"refractive_index_at_long_wavelengths": 1.63, "electronic_permittivity": 2.64, "refractive_index_at_589_nm": 1.65, "refractive_index_at_589_nm_by_polarisation": {"across c": 1.64, "along c": 1.66}, "birefringence_at_long_wavelengths": 0.021, "birefringence_at_589_nm": 0.023, "abbe_number": 38, "onset_of_direct_absorption_at_1_per_μm_eV": 4.72, "onset_above_band_gap_eV": 0.06, "onset_of_direct_absorption_at_10_per_μm_eV": 5.89, "direct_absorption_at_589_nm_per_μm": 0, "efficiency_of_an_ideal_solar_cell_0.5_μm_thick_by_direct_absorption_percent": 0.0}, "ground_state": {"method": "r²SCAN", "program": "dft", "energy_above_hull_meV_per_atom": 108, "magnetic_order": "none"}, "notes_on_the_results": {"notes": ["Every transition is moved up by 1.54 eV, which makes the least direct gap 4.72 eV, as in HSE06. The band gap in HSE06 is 4.65 eV, and without phonons nothing is absorbed between the two.", "The transition across r²SCAN's least direct gap, at the zone-boundary point k = (0.5, 0, 0.5), is weak: its Kane energy 2|p|²/m is 0.04 eV, as a mean over polarisations (0.01 across c and 0.09 along c). The first transition at that point whose mean Kane energy is 1 eV or more lies 1.80 eV higher.", "The polarisations' onsets lie close together: their spread, from where one reaches 1 per μm to where all do, is 0.03 eV.", "Up to 12 eV, the mean ε₂, smoothed, has 5 peaks, of which the lowest in energy and the most prominent are 0.54 at 5.0 eV, 0.84 at 6.0 eV, 8.3 at 6.7 eV and 2.4 at 11.0 eV.", "The onsets share the error of HSE06's gap. In our tests on crystals other than halides to which it gave 4 to 6 eV, HSE06 missed 14 measured band gaps by 0.4 eV on average, nearly always too narrow, and 28 edges of absorption by as much, either way."]}, "run_times": {"this_property": ["HSE06 single point with band energies (11 atoms, 32 k-points, bands at 1 k-point): 14 s on 16 vCPUs (Intel Xeon).", "r²SCAN single point with independent-particle optics, 2 runs (11 atoms, 108 k-points): 14 s (1 k-point for the optics, 24 empty bands) and 17 min (41 empty bands) on 4 vCPUs (AMD EPYC).", "Together these used 74 vCPU-minutes."]}}